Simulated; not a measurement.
{"formula": "MnSiN2", "space_group": "Pna2_1", "property": "surface energy and band edges", "of": {"face": "(1 1 0)", "termination": "MnN, with Mn at 0.63 Å beneath it as cut"}, "method": {"name": "r²SCAN on a slab, with HSE06 for the band edges that are marked so", "program": "dft"}, "notes": ["The cut breaks 14.2 Mn–N (2.11 to 2.12 Å) and 4.7 Si–N (1.75 Å) bonds per nm², besides 4.7 Mn–Mn (3.07 Å) contacts, for the two new faces together.", "The slab is bare and stoichiometric. A learned potential (PET-OMat) chose its cut and starting positions, from which r²SCAN relaxed it, with its middle held.", "The remaining notes are on the crystal's structure and ground state.", "A real form can lie above another if it is made at high pressure or temperature. DFT can also misrank two forms, as r²SCAN puts rutile above anatase, and hcp Co above bcc.", "r²SCAN can choose the wrong magnetic order, or give one to a crystal that really has none."], "caution": "Some of these results are doubtful; see the notes after them.", "structure": {"cell": {"a": 5.234, "b": 6.446, "c": 5.074}, "sites": [["Mn", "4a", 0.077, 0.1252, 0], ["Si", "4a", 0.0692, 0.6249, 0.0028], ["N", "4a", 0.0511, 0.5926, 0.3441], ["N", "4a", 0.1112, 0.1579, 0.413]], "relaxed_in": "r²SCAN", "starting_structure": "a measured one from the Crystallography Open Database", "slab": {"atoms": 80, "thickness_A": 20.3, "surface_cell": {"a": 5.07, "b": 8.3, "gamma": 90.0}}}, "values": {"surface_energy_J_per_m2": null, "ionisation_energy_eV": null, "electron_affinity_eV": null}, "ground_state": {"method": "r²SCAN", "program": "dft", "energy_above_hull_meV_per_atom": 7, "magnetic_order": "antiferromagnetic"}, "notes_on_the_results": {"notes": ["The slab, or the cell that it's set against, may not have kept the crystal's state of spins and orbitals, since the slab has under a quarter of that cell's gap. So its figures are unreliable, and none is given as a value.", "The remaining notes are on the crystal's structure and ground state.", "The crystal lies 7 meV per atom above another structure of this formula, one from our own calculations in space group I-42d.", "Without a U, the gap in r²SCAN of a compound with moments on an open d shell can be several times too narrow."], "on_the_method": {"known_error": "None applies, since it gives no value."}}, "run_times": {"this_property": ["The learned potential PET-OMat, first guess at the structure, which DFT may not use (16 atoms): 7 s on 4 vCPUs (AMD EPYC).", "The learned potential PET-OMat, screening and relaxations of candidate slabs, 4 runs: from 92 s (at most 96 atoms, 1 face) to 7.6 min (at most 96 atoms, 13 faces) on 16 vCPUs, summing to 12 min.", "r²SCAN relaxation in a fixed cell, 6 runs (spin-polarised, cell with vacuum): from 26 s (32 atoms, 12 k-points, 6 steps) to 2.3 min (80 atoms, 15 k-points, 6 steps) on 16 vCPUs (AMD EPYC), summing to 5.9 min.", "r²SCAN single point, 12 runs (spin-polarised): from 18 s (32 atoms, 16 k-points, cell with vacuum) to 7.3 min (80 atoms, 77 k-points, cell with vacuum) on 16 vCPUs (AMD EPYC), summing to 17 min.", "r²SCAN single point, 4 runs (spin-polarised): from 22 s (16 atoms, 80 k-points) to 33 s (32 atoms, 6 k-points, cell with vacuum) on 4 vCPUs (AMD EPYC), summing to 1.7 min.", "r²SCAN single point with band energies, 3 runs (spin-polarised, cell with vacuum): from 82 s (48 atoms, 16 k-points, bands at 29 k-points) to 4.2 min (80 atoms, 24 k-points, bands at 29 k-points) on 16 vCPUs (AMD EPYC), summing to 7.3 min.", "r²SCAN single point with band energies (16 atoms, 54 k-points, bands at 1 k-point, spin-polarised): 18 s on 4 vCPUs (AMD EPYC).", "HSE06 single point with band energies (16 atoms, 54 k-points, bands at 7 k-points, spin-polarised): 58 s on 16 vCPUs (AMD EPYC).", "HSE06 single point, 3 runs (spin-polarised, cell with vacuum): from 66 s (32 atoms, 6 k-points) to 3.6 min (48 atoms, 8 k-points) on 16 vCPUs (AMD EPYC), summing to 5.8 min.", "Together these used 13 vCPU-hours.", "These runs were for 4 cuts of its faces together."]}}